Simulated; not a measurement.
{"material": "perovskite SrTiO₃ with 1 In for Ti and 1 Nb for Ti in 8 formula units, in the lowest arrangement found, stress-free", "wanted": "its permittivity, soft modes and gap, as a capacitor's dielectric", "series": ["perovskite SrTiO₃ with 1 M for Ti and 1 Nb for Ti in 8 formula units, in the lowest arrangement found, stress-free: M changes", "perovskite SrTiO₃ with n times 1 In for Ti and 1 Nb for Ti, in the lowest arrangement found, stress-free: the share changes", "perovskite SrTiO₃ with 1 In for Ti and 1 M for Ti in 8 formula units, in the lowest arrangement found, stress-free: M changes", "perovskite SrTiO₃ with 1 In for Ti in 8 formula units, made neutral, in the lowest arrangement found, stress-free: what makes it neutral changes", "perovskite ATiO₃ with 1 In for Ti and 1 Nb for Ti in 8 formula units, in the lowest arrangement found, stress-free: A changes", "perovskite SrMO₃ with 1 In for M and 1 Nb for M in 8 formula units, in the lowest arrangement found, stress-free: M changes"], "method": "Plane-wave PAW DFT in VASP 6.6.1 (a patched build, r10), at 0 K and without spin, in a neutral periodic cell, Sr₈Ti₆InNbO₂₄. It has a cutoff of 600 eV, mostly the GW potentials, a correction for Pulay stress, and 8 k-points, moved a quarter of a step off Γ. The learned potential PET-MAD relaxed all 3 distinct arrangements of the added and missing atoms. It then searched for distortions from 40 shaken starts, and PBEsol relaxed its lowest 3 minima and went on from the lowest. As the cell repeats, its added Nb and In atoms form endless rows of sites under 4 Å apart. Each functional relaxed the atoms and the lattice itself, and went on downhill wherever a vibration at Γ was unstable, alone or with a strain, whose stiffness was taken from the learned potential. So only distortions with this cell's period were tried. Force constants are by central differences: along all 117 directions in PBEsol, and along the soft and polar ones (23 in r²SCAN+rVV10 and 27 in the LDA) in the others, with PBEsol's between the rest. Optical permittivities and Born charges are by perturbation theory, which VASP doesn't have for meta-GGAs. So each permittivity that is labelled r²SCAN+rVV10 has that functional's structure and forces, but PBEsol's optical part and Born charges on that structure. For fields of 1 MV/cm, the atoms are relaxed at fixed strain under the field's forces on their zero-field Born charges, with the symmetry that the field leaves. Gaps are on a finer mesh through Γ. A hybrid's is for the r²SCAN+rVV10 structure, as PBEsol's gap there plus the hybrid's change from it on a coarse mesh. The dielectric-dependent hybrid is PBE0 with its share of exact exchange set to 1 over PBEsol's mean optical permittivity there.", "definitions": "Permittivities are relative and at fixed strain, for one domain with classical ions at 0 K, and have no part from moving walls, hopping defects or carriers. a, b and c are the conventional axes of the ideal perovskite structure, as this cell deforms them. Where it shears them, values along a, b and c are along the three perpendicular directions that lie nearest to them. A mean is a third of the trace. A numerical range is for every force constant being 0.1 eV/Å² stiffer or softer, and a permittivity is given as over a value where a direction that carries a dipole is too flat to resolve. The permittivity between two fields is the change in electric displacement over the change in field, each applied to the relaxed cell. An axis's soft mode is the lowest transverse vibration that gives at least a tenth of the ions' permittivity along it, or else the one that gives most. Where several give about a tenth, a slight change in the forces can change which that is. A negative frequency is an imaginary one. A polar distortion is one that allows a polarisation which the ions on their ideal sites wouldn't, and may be only a dopant's off-centring. Shifts are from the nearest ideal sites, less the anions' mean shift. Their polarisation has no part from the electrons, and includes that of the atoms that move around a dopant or vacancy, which isn't ferroelectricity. Space groups hold within 0.012 Å, and coordinations are Hoppe's effective ones. A cell's framework is the bonds of the cations on Ti's sites, up to 1.3 times each one's mean length. The cell counts as its phase while it keeps most of the ideal framework's bonds, gains few others, and keeps roughly its shape, so it may be tilted, distorted, or rebuilt around a dopant.", "known_errors": ["Against measurements, where the first method is judged by marks that were set beforehand. In these checks alone, a cell with any polar distortion counts as having a 1/ε of 0, since none of the measured crystals is ferroelectric.", "1/ε of titanates and KTaO₃ at room temperature, in r²SCAN+rVV10, PBEsol and the LDA: 5 values are off by a mean 46%, 61% and 32%, or with signs −43%, −61% and −12% (mark 20%). That misses. Scored again afterwards, with each polar cell's own permittivity: 5 values are off by a mean 36%, 42% and 32%, or with signs −33%, −41% and −12%.", "1/ε of rutile, titanates and BaZrO₃ under 50 K, in r²SCAN+rVV10, PBEsol and the LDA: 6 values are off by a mean 32%, 49% and 31%, or with signs −27%, −49% and −2.7% (mark 20%). That misses.", "1/ε between undoped oxides or their axes, in r²SCAN+rVV10, PBEsol and the LDA: 20 changes are off by 23%, 24% and 26% of their mean size (mark 50%); the sign is right in 20, 20 and 20 of 20 (mark 80%). That passes. Scored again afterwards, with each polar cell's own permittivity: 20 changes are off by 24%, 26% and 26% of their mean size; the sign is right in 20, 19 and 20 of 20.", "1/ε with doping or alloying, in rutile, perovskites and MgO, where Al in rutile has only a sign, in r²SCAN+rVV10, PBEsol and the LDA: 7 changes are off by 132%, 122% and 136% of their mean size (mark 50%); the sign is right in 8, 5 and 7 of 10 (mark 80%). That misses. Scored again afterwards, with each polar cell's own permittivity: 7 changes are off by 62%, 72% and 63% of their mean size; the sign is right in 8, 6 and 7 of 10.", "Whether a crystal, alloy or strained film is ferroelectric when cold, in r²SCAN+rVV10, PBEsol and the LDA: it's right in 17, 15 and 17 of 19 (mark 80%). That passes.", "SrTiO₃'s permittivity between ±1 MV/cm at room temperature, from a fit that is probably extrapolated, and which of two directions in rutile a field lowers more, in r²SCAN+rVV10, PBEsol and the LDA: 1 value is off by 39%, 54% and 17%, or with signs 39%, 54% and 17% (mark 30%); the sign is right in 1, 1 and 1 of 1 (mark 100%). That misses.", "Undoped oxides' soft modes at room temperature, in r²SCAN+rVV10, PBEsol and the LDA: 11 values are off by a mean 17%, 27% and 15%, or with signs −14%, −27% and −9% (mark 15%). That misses.", "Undoped oxides' lattice constants at room temperature, in r²SCAN+rVV10, PBEsol and the LDA: 12 values are off by a mean 0.2%, 0.3% and 1.2%, or with signs −0.2%, −0.3% and −1.2% (mark 0.5%). That passes.", "Undoped oxides' optical permittivity, which for the first method is PBEsol's on its structure, in r²SCAN+rVV10, PBEsol and the LDA: 7 values are off by a mean 15%, 16% and 15%, or with signs 15%, 16% and 15% (mark 10%). That misses.", "Undoped oxides' gaps, mostly optical ones, in HSE06, the dielectric-dependent hybrid, r²SCAN+rVV10, PBEsol and the LDA: 18 values are off by a mean 8%, 6%, 29%, 42% and 40%, or with signs −2.6%, 3.0%, −29%, −42% and −40% (mark 10%); 11 changes are off by 38%, 20%, 38%, 48% and 43% of their mean size (mark 50%); the sign is right in 10, 11, 10, 9 and 10 of 11 (mark 80%). That passes.", "Undoped SrTiO₃ is slightly ferroelectric here in r²SCAN+rVV10 and PBEsol, but not in the LDA, so a change that undoes this can raise its permittivity. The real crystal isn't polar even when cold, because of its ions' quantum motion, which is left out here.", "A ferroelectric cell's permittivity is that of one frozen domain. So a dopant or strain that makes it more polar can lower it here, and yet raise it at room temperature, by bringing the Curie point nearer. No such permittivity has a check against measurements.", "A finer k-mesh moved a soft mode's force constant by up to 0.1 eV/Å² in rutile, anatase and SrTiO₃, which is about 3% of a permittivity of 100, and 30% of one of 1,000. Equivalent axes can differ by as much. Four cases were repeated whole on finer meshes, which moved their gaps by under 1%.", "In the first 63 repeats in Quantum ESPRESSO, with other potentials, PBEsol's 1/ε differed by a median 3%. Soft crystals differed more: KTaO₃'s permittivity was about 330 here and 2,500 there, and BaO's 109 and 75.", "A doped cell is one arrangement, and not an average over them. So the arrangement, and the cell's shape, can decide the sign of a change, and of a trend with the share.", "The learned potential slightly favours polar forms. Of the first 135 cells that were searched again from another seed, two ended lower, by 1 and 4 meV per formula unit. "], "doubts": ["Some of these results are doubtful; see the notes after them."], "static_permittivity_along_a_b_c": {"r²SCAN+rVV10": [193, 66.0, 192], "PBEsol": [149, 61.2, 144], "LDA": [830, 82.7, 700]}, "mean_static_permittivity": {"r²SCAN+rVV10": 150, "PBEsol": 118, "LDA": 540}, "principal_static_permittivities": {"r²SCAN+rVV10": [63.2, 172, 216], "PBEsol": [60.1, 131, 163], "LDA": [81.8, 235, 1300]}, "optical_permittivity_along_a_b_c": {"PBEsol on the r²SCAN+rVV10 structure": [5.72, 5.53, 5.71], "PBEsol": [5.68, 5.5, 5.67], "LDA": [5.83, 5.66, 5.83]}, "along a (the most polarisable axis in PBEsol)": {"static_permittivity's_numerical_range": {"r²SCAN+rVV10": [171, 243], "PBEsol": [131, 234], "LDA": [459, "no upper bound"]}, "permittivity_between_fields_of_±1_MV_per_cm": {"r²SCAN+rVV10": 192, "PBEsol": 208, "LDA": 173}, "polarisation_gained_in_each_field_uC_per_cm2": {"r²SCAN+rVV10": [25.17, 8.6], "PBEsol": [28.77, 7.81], "LDA": [17.67, 12.7]}, "energy_stored_in_each_field_J_per_cm3": {"r²SCAN+rVV10": [3.75, 3.52], "PBEsol": [3.28, 3.39], "LDA": [4.43, 4.46]}}, "soft_mode_along_a_b_c_per_cm": {"r²SCAN+rVV10": [46, 153, 75], "PBEsol": [41, 125, 84], "LDA": [28, 126, 28]}, "its_share_of_the_ions'_permittivity": {"r²SCAN+rVV10": [0.11, 0.18, 0.13], "PBEsol": [0.12, 0.12, 0.19], "LDA": [0.75, 0.18, 0.7]}, "the_cell's_lowest_and_highest_optical_vibration_per_cm": {"PBEsol": [41, 822]}, "gap_eV": {"r²SCAN+rVV10": 2.33, "PBEsol": 2.01, "LDA": 1.84, "HSE06": 3.43, "dielectric-dependent hybrid": 3.52}, "dielectric-dependent_hybrid's_share_of_exact_exchange": 0.177, "space_group": {"r²SCAN+rVV10": "P1, with a polar distortion", "PBEsol": "P1, with a polar distortion", "LDA": "P1, with a polar distortion"}, "a_b_c_A": {"r²SCAN+rVV10": [3.941, 3.942, 3.942], "PBEsol": [3.935, 3.938, 3.936], "LDA": [3.899, 3.891, 3.899]}, "angles_deg": {"r²SCAN+rVV10": [90.1, 90.2, 90.0], "PBEsol": [90.1, 90.2, 89.9], "LDA": [90.1, 90.3, 89.9]}, "volume_per_formula_unit_A3": {"r²SCAN+rVV10": 61.23, "PBEsol": 61.0, "LDA": 59.14}, "mean_polar_shift_of_Ti_along_a_b_c_A": {"r²SCAN+rVV10": [-0.039, 0.096, -0.042], "PBEsol": [-0.05, 0.104, -0.054], "LDA": [-0.01, 0.075, -0.015]}, "polarisation_of_the_ions'_shifts_by_formal_charges_uC_per_cm2": {"r²SCAN+rVV10": 13.4, "PBEsol": 15.9, "LDA": 9.2}, "mean_angle_at_the_anions_that_join_octahedra_deg": {"r²SCAN+rVV10": 167.1, "PBEsol": 165.7, "LDA": 166.4}, "what_explains_them_in_r²SCAN+rVV10": {"by_element": {"Sr": {"mean_bond_A": 2.721, "shortest_bond_A": 2.488, "coordination": 10.5, "largest_shift_A": 0.16, "mean_PBEsol_born_charge_along_a_b_c_e": [2.56, 2.53, 2.57]}, "Ti": {"mean_bond_A": 1.949, "shortest_bond_A": 1.847, "coordination": 5.7, "largest_shift_A": 0.13, "mean_PBEsol_born_charge_along_a_b_c_e": [6.63, 6.4, 6.62]}, "Nb": {"mean_bond_A": 1.971, "shortest_bond_A": 1.919, "coordination": 5.9, "largest_shift_A": 0.05, "mean_PBEsol_born_charge_along_a_b_c_e": [8.02, 6.5, 8.06]}, "In": {"mean_bond_A": 2.106, "shortest_bond_A": 2.099, "coordination": 6.0, "largest_shift_A": 0.02, "mean_PBEsol_born_charge_along_a_b_c_e": [4.11, 4.11, 4.11]}, "O": {"largest_shift_A": 0.44, "mean_PBEsol_born_charge_along_a_b_c_e": [-3.02, -2.89, -3.02]}}, "framework's_bonds": {"ideal": 48, "lost": 0, "new": 0}, "valence_edge": {"over_the_mean_potential_at_the_oxygen_cores_eV": 122.21, "elements'_shares": {"O": 0.97}}, "conduction_edge": {"over_the_mean_potential_at_the_oxygen_cores_eV": 124.54, "elements'_shares": {"Ti": 0.74, "Nb": 0.18, "O": 0.06}}}, "changes": {"from": "perovskite SrTiO₃, stress-free", "1000 over the mean static permittivity": {"r²SCAN+rVV10": 5.1, "PBEsol": 5.4, "LDA": 0.4, "methods_agree_on_the_sign": "yes"}, "the permittivity between fields of ±1 MV/cm along the most polarisable axis": {"r²SCAN+rVV10": -47.0, "PBEsol": -59.0, "LDA": -22.0, "methods_agree_on_the_sign": "yes"}, "the gap, in eV": {"r²SCAN+rVV10": -0.05, "PBEsol": -0.11, "LDA": -0.14, "HSE06": -0.06, "dielectric-dependent hybrid": 0.1, "methods_agree_on_the_sign": "no"}}, "r²SCAN+rVV10_structure": {"cell_A": [[7.882, 0.002, -0.013], [0.002, 7.884, -0.005], [-0.013, -0.005, 7.883]], "fractional_positions": {"Sr": "0.9885 0.0020 0.0097; 0.9949 0.9986 0.4919; 0.9901 0.5066 0.0050; 0.9921 0.5073 0.4939; 0.5029 0.0002 0.0020; 0.5051 0.9980 0.4911; 0.5021 0.5088 0.0017; 0.5085 0.5106 0.4881", "Ti": "0.2448 0.2599 0.2483; 0.2468 0.7614 0.2479; 0.7442 0.2549 0.2450; 0.7445 0.2586 0.7442; 0.7473 0.7557 0.2464; 0.7525 0.7622 0.7463", "Nb": "0.2472 0.2488 0.7472", "In": "0.2493 0.7485 0.7512", "O": "0.2554 0.2834 0.0035; 0.0022 0.2406 0.2498; 0.2573 0.9985 0.2162; 0.2479 0.2101 0.5006; 0.0005 0.2836 0.7518; 0.2163 0.0095 0.7920; 0.2479 0.7061 0.0155; 0.9987 0.7554 0.2532; 0.2444 0.4911 0.2864; 0.2538 0.7825 0.4869; 0.9862 0.7059 0.7476; 0.2925 0.4859 0.7162; 0.7498 0.2403 0.0029; 0.5024 0.2542 0.2549; 0.7448 0.9986 0.2577; 0.7531 0.2542 0.5022; 0.5035 0.2095 0.7505; 0.7874 0.9986 0.7443; 0.7547 0.7552 0.0037; 0.5038 0.7420 0.2471; 0.7573 0.4968 0.2452; 0.7479 0.7427 0.4987; 0.5149 0.7825 0.7560; 0.7165 0.4908 0.7572"}}, "notes_on_the_results": {"doubts": ["In PBEsol and the LDA a vibration that carries a dipole is so soft that the static permittivity along a (the most polarisable axis in PBEsol) is uncertain by more than 20%.", "The functionals differ more than twofold on the static permittivity along a (the most polarisable axis in PBEsol).", "In r²SCAN+rVV10, PBEsol and the LDA a field of 1 MV/cm seems to switch the cell to another polarisation or form, which may even lie slightly lower, so the permittivity between the fields includes that jump, and may not be reversible.", "In r²SCAN+rVV10, PBEsol and the LDA the cell is polar, so its permittivity may be a frozen ferroelectric's, and far from that at room temperature."]}, "run_times": ["a search with the learned potential PET-MAD (40 atoms): 458 s on 16 vCPUs (AMD EPYC).", "PBEsol relaxation in VASP, 4 runs (40 atoms): 415 to 743 s each on 32 vCPUs (AMD EPYC, Intel Xeon).", "PBEsol forces on displaced atoms in VASP, 13 runs (40 atoms): 1,581 to 2,736 s each on 32 vCPUs (AMD EPYC).", "r²SCAN+rVV10 relaxation in VASP (40 atoms): 1,429 s on 32 vCPUs (AMD EPYC).", "PBEsol permittivity and Born charges by perturbation theory in VASP, 2 runs (40 atoms): 1,723 to 3,455 s each on 32 vCPUs (AMD EPYC, Intel Xeon).", "r²SCAN+rVV10 forces on displaced atoms in VASP, 10 runs (40 atoms): 853 to 1,581 s each on 32 vCPUs (AMD EPYC, Intel Xeon).", "r²SCAN+rVV10 relaxation under constant forces in VASP, 7 runs (40 atoms): 887 to 2,334 s each on 32 vCPUs (AMD EPYC, Intel Xeon).", "r²SCAN+rVV10 levels on a fine mesh in VASP (40 atoms): 777 s on 32 vCPUs (Intel Xeon).", "PBEsol relaxation under constant forces in VASP, 3 runs (40 atoms): 666 to 1,214 s each on 32 vCPUs (AMD EPYC).", "PBEsol levels on a fine mesh in VASP, 2 runs (40 atoms): 555 to 797 s each on 32 vCPUs (AMD EPYC, Intel Xeon).", "LDA relaxation in VASP (40 atoms): 425 s on 32 vCPUs (Intel Xeon).", "LDA forces on displaced atoms in VASP, 5 runs (40 atoms): 310 to 5,163 s each on 32 vCPUs (AMD EPYC, Intel Xeon).", "LDA permittivity and Born charges by perturbation theory in VASP (40 atoms): 2,844 s on 32 vCPUs (Intel Xeon).", "LDA relaxation under constant forces in VASP, 2 runs (40 atoms): 835 to 1,251 s each on 32 vCPUs (AMD EPYC).", "LDA levels on a fine mesh in VASP (40 atoms): 557 s on 32 vCPUs (AMD EPYC).", "HSE06 single point in VASP (40 atoms): 1,328 s on 32 vCPUs (AMD EPYC).", "dielectric-dependent hybrid single point in VASP (40 atoms): 1,055 s on 32 vCPUs (AMD EPYC)."]}